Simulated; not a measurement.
{"formula": "Sc6AlBi2", "space_group": "P-62m", "property": "magnetic ground state among collinear orders", "method": {"name": "r²SCAN", "program": "dft", "known_error": "On metals with no moment on V to Ni or in an f shell in our tests, it told rightly whether a magnet has a net moment or is an antiferromagnet in 4 of 7, gave moments to 7 of 18 that have no magnetic order, and made weak magnets' moments several times too large. Its competing phases and elements may have used any of our builds. Put on one zero, their energies agreed within 0.13 meV per atom in nine of ten, but about one magnetic run in fifty ended in another state."}, "notes": ["The moments are spins alone, and a site's is that within a sphere whose radius is about 0.4 of its atom's shortest bond.", "A label such as Sc1 counts that element's sites, in the structure's order.", "The values with spin–orbit coupling rest on a further run, with no atom moved and the spins started along c. All the others leave it out.", "r²SCAN can give a metal moments that are too large, or that the real one lacks, and can choose the wrong order."], "caution": "Some of these results are doubtful; see the notes after them.", "values": {"magnetic_order": "ferromagnetic", "kind_of_order_is_decided_in_this_method": true, "net_moment_μB_per_formula_unit": 5.64, "magnetisation_T": 0.3, "site_moments_μB": {"Sc1": 0.59, "Sc2": 0.47, "Al": -0.08}, "spin_polarisation_at_fermi_level_percent": -56, "with_spin_orbit": {"sizes_of_spin_moments_μB": {"Sc": {"from": 0.47, "to": 0.59}}, "net_spin_moment_μB_per_formula_unit": 5.62}, "without_it_on_the_same_k_points": {"sizes_of_spin_moments_μB": {"Sc": {"from": 0.47, "to": 0.59}}, "net_spin_moment_μB_per_formula_unit": 5.62}, "list_of_orders": [{"order": "parallel spins", "energy_meV_per_magnetic_atom": 0}, {"order": "spins opposed in none of the Sc1–Sc2 pairs at 3.42 Å, 2/3 at 3.50 Å, 2/3 of the Sc1–Sc1 pairs at 4.07 Å and none at 4.25 Å (0.4 μB on Sc)", "energy_meV_per_magnetic_atom": 16.5}, {"order": "spins opposed in 1/4 of the Sc1–Sc2 pairs at 3.42 Å, none at 3.50 Å, 1/3 of the Sc1–Sc1 pairs at 4.07 Å and none at 4.25 Å (0.2 to 0.5 μB on only 5/6 of the Sc)", "energy_meV_per_magnetic_atom": 28}]}, "structure": {"cell": {"a": 7.686, "c": 4.253}, "sites": [["Sc", "3f", 0.3996, 0, 0], ["Sc", "3g", 0.7621, 0, 0.5], ["Al", "1a", 0, 0, 0], ["Bi", "2d", "1/3", "2/3", 0.5]], "relaxed_in": "r²SCAN", "starting_structure": "a calculated one from the Alexandria database"}, "ground_state": {"method": "r²SCAN", "program": "dft", "energy_above_hull_meV_per_atom": 16}, "notes_on_the_results": {"notes": ["By their coarse meshes of k-points, the list's energies can be several meV off.", "The polarisation is averaged over about 0.1 eV, and is negative since it favours the minority spin.", "This is the lowest state found from 11 collinear starts. The list's distances and energies, per Sc, are from rougher runs with fewer k-points, on the structure relaxed from parallel spins. With the two compared states relaxed and with the full k-points, the best other state lies 14.0 meV per Sc higher. The list leaves out further states, from +28 up."]}}